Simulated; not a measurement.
{"formula": "Ca2RhPuO6", "space_group": "P2_1/c", "property": "orbital make-up of the electronic states", "method": {"name": "r²SCAN+U (U = 1 eV on Pu), with Löwdin's projections of the states", "program": "dft", "known_error": "We haven't tested it with a U on an f shell, and without a U another choice of orbitals often changes a share by 10 to 60% of itself, and typically moves a centre by 0.1 eV, or by 0.3 for an early metal's d and 0.7 for a metal's p."}, "notes": ["The DFT code projects the states on free atoms' orbitals, made orthogonal by Löwdin's method, and our own script averages over energy, so counts and shares are approximate.", "A shell's centre is the mean energy of the middle 80% of its filled states, over all its element's atoms, and its marks are the means around their 10% and 90% points. Its count includes its share of the bonds, so a formally empty shell has one too.", "What a shell has below the lowest energy that is counted, as in the 2s bands of N, O and F, is left out, so its count can be short.", "Energies are from the valence-band top, and states are counted down to −12 eV. A shell may have gaps between its marks, so its centre is a mean and needn't be a level. Weight in a distant band can pull a mark far out, and the centre too.", "The U lowers the filled states of the shell that it acts on and raises the empty ones, so these figures depend on its size.", "In reality the 5f states of Pu are much changed by spin–orbit coupling and by correlation, which are left out, so their figures are only a rough guide.", "The shares of the highest filled and the lowest empty state are means over any states that are degenerate with them. Those within 0.3 eV can differ, since a flatter band nearby can outweigh that state.", "The rest of the states lies in shells that aren't named, such as most elements' outer s, or in no orbital, as between the atoms. Most metals' empty p shells aren't projected on, so their neighbours' counts and shares take in part of that weight.", "The empty d shell of Ca is projected on for the shares, and not for the counts.", "The d shells of Ca and Pu are wide enough to take in part of the neighbours' states, so their weight in the filled states can be too high.", "The remaining notes are on the crystal's structure and ground state.", "r²SCAN+U can choose the wrong magnetic order, or give one to a crystal that really has none."], "caution": "The crystal's structure or ground state is in some doubt; see the notes after the results.", "structure": {"cell": {"a": 5.565, "b": 5.761, "c": 9.531, "beta": 124.03}, "sites": [["Ca", "4e", 0.2243, 0.0578, 0.7458], ["Rh", "2a", 0, 0, 0], ["Pu", "2d", 0.5, 0, 0.5], ["O", "4e", 0.1342, 0.2058, 0.4438], ["O", "4e", 0.2334, 0.7005, 0.4402], ["O", "4e", 0.3549, 0.0428, 0.2423]], "relaxed_in": "r²SCAN+U (U = 1 eV on Pu)", "starting_structure": "a calculated one from the Alexandria database"}, "values": {"filled_shells": {"Rh 4d": {"electrons_per_atom": 7.2, "centre_eV": -2.45, "lower_mark_eV": -5.6, "upper_mark_eV": -0.3}, "Pu 6d": {"electrons_per_atom": 1.6, "centre_eV": -4.44, "lower_mark_eV": -5.8, "upper_mark_eV": -2.3}, "Pu 5f": {"electrons_per_atom": 4.8, "centre_eV": -2.28, "lower_mark_eV": -4.4, "upper_mark_eV": -0.8}, "O 2p": {"electrons_per_atom": 4.9, "centre_eV": -3.57, "lower_mark_eV": -5.5, "upper_mark_eV": -1.7}}, "shares_within_0.3_eV_of_the_valence_band_top_percent": {"Rh 4d": 56, "O 2p": 33, "Pu 5f": 7, "Ca 3d": 1, "Pu 6d": 1, "the rest": 2}, "shares_within_0.3_eV_of_the_conduction_band_bottom_percent": {"Pu 5f": 81, "O 2p": 10, "Rh 4d": 5, "Ca 3d": 1, "the rest": 2}, "shares_of_the_highest_filled_state_percent": {"Rh 4d": 51, "O 2p": 37, "Pu 5f": 7, "Ca 3d": 2, "the rest": 2}, "shares_of_the_lowest_empty_state_percent": {"Pu 5f": 80, "O 2p": 10, "Rh 4d": 6, "Ca 3d": 2, "the rest": 3}, "other_spins_edge_below_the_valence_band_top_eV": 0.12, "other_spins_edge_above_the_conduction_band_bottom_eV": 0.83, "top_and_bottom_have_opposite_spins": false}, "ground_state": {"method": "r²SCAN+U", "program": "dft", "energy_above_hull_meV_per_atom": 53, "magnetic_order": "ferromagnetic"}, "notes_on_the_results": {"notes": ["The remaining notes are on the crystal's structure and ground state.", "The ground state's moments on plutonium are the spins alone, without the orbital moments that spin–orbit coupling brings. The real moments on plutonium, and their order, may be quite different, or they may vanish.", "The electrons with a U may settle in several states, and this is the lowest that a search found in this cell."]}, "run_times": {"this_property": ["r²SCAN+U single point with density of states, 2 runs (20 atoms, 120 k-points, 700-point k-mesh for the density of states, spin-polarised): 2.5 to 2.8 min each on 16 vCPUs (Intel Xeon).", "Of these, the runs added for the analysis of the shells (methods run: r²SCAN+U) used 44 vCPU-minutes.", "Of these, the runs added for the analysis of the band edges (methods run: r²SCAN+U) used 39 vCPU-minutes.", "A calculation may also rest on runs that weren't added for it."]}}